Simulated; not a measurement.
{"formula": "LiSrSb", "space_group": "Pnma", "property": "lattice thermal conductivity", "of": {"temperature_K": 300}, "method": {"name": "the phonons' Boltzmann equation with three-phonon, four-phonon and isotope scattering, and wave-like tunnelling between branches, on forces from r²SCAN+rVV10", "program": "The DFT code, phono3py 4.13 and FourPhonon 1.3, with our own scripts for the force constants", "known_error": "In our test of r²SCAN near 300 K on 44 crystals that are bonded in three dimensions, it lay typically 13% above single crystals' measured values and 50% above polycrystals', and one in ten was off by a factor of 2."}, "notes": ["The conductivity is a mean over directions, for the perfect lattice as it is at 0 K, whether or not that survives to this temperature.", "The force constants were fitted to the forces in 118 randomly displaced supercells, with Born charges found by perturbation theory with r²SCAN.", "The strongest bonds set the cubic forces' share, which says little of a loosely held atom.", "The carriers' medians are weighted by the heat that each mode carries, and that of the free path needn't be the product of the other two. These medians follow whichever modes still carry the heat, so more scattering can raise them.", "Branches are counted from the lowest at each wavevector.", "The phonons' mesh has 637 wavevectors, and a listed mode's share of the heat is that of all its equivalent wavevectors together. The modes nearest Γ also stand for the longer waves that the mesh misses, so their shares, and those of the lowest frequencies, depend on the mesh. The four-phonon rates are sampled at random, so the lifetime and share of a mode that is scattered mostly that way can be far off.", "Tunnelling between branches is in the conductivity, and is left out of the shares of the heat and of the medians.", "Wavevectors q are in the reciprocal axes of the conventional cell.", "The values leave out spin–orbit coupling.", "The remaining notes are on the crystal's structure and ground state.", "Without spin–orbit coupling, a narrow gap in r²SCAN+rVV10 of a compound of Sb, Te, Hg or Tl can be too wide as well as too narrow.", "With spin–orbit coupling a gap in r²SCAN+rVV10 is usually too narrow, so it needn't be nearer the real one than the gap without."], "values": {"conductivity_W_per_m_K": 3.5, "conductivity_by_axis_W_per_m_K": {"a": 3.3, "b": 4.3, "c": 2.7}, "isotopically_pure_conductivity_W_per_m_K": 3.5, "conductivity_in_100_nm_grains_W_per_m_K": 2.6, "conductivity_by_axis_within_one_100_nm_grain_W_per_m_K": {"a": 2.5, "b": 3.2, "c": 2.1}, "frequency_below_which_heat_is_carried_in_100_nm_grains_cm-1": {"50%": 64, "90%": 102}, "percent_of_heat_by_the_lowest_three_branches_in_100_nm_grains": 53, "lattice_thermal_diffusivity_mm2_per_s": 2.4, "isochoric_heat_capacity_MJ_per_m3_K": 1.43, "heat_carriers": {"median_free_path_nm": 26, "median_speed_km_per_s": 1.9, "median_lifetime_ps": 14, "percent_of_heat_capacity_that_carries_half_the_heat": 3.0}, "frequency_below_which_heat_is_carried_cm-1": {"50%": 59, "90%": 94}, "percent_of_heat_by_frequency_cm-1": {"0 to 40": 23, "40 to 60": 27, "60 to 80": 30, "80 to 100": 11, "100 to 120": 5, "over 120": 3}, "percent_of_heat_by_branch": {"1": 18, "2": 19, "3": 23, "4": 9, "5": 6, "6": 4, "7 to 36": 22}, "modes_that_carry_the_most_heat": [{"branch": 3, "at": "q = (0, 1/13, 1/7)", "equivalent_wavevectors": 4, "frequency_cm-1": 34, "speed_km_per_s": 4.2, "lifetime_ps": 32, "percent_of_heat": 2.1}, {"branch": 3, "at": "q = (1/7, 1/13, 1/7)", "equivalent_wavevectors": 8, "frequency_cm-1": 41, "speed_km_per_s": 3.9, "lifetime_ps": 17, "percent_of_heat": 1.7}, {"branch": 3, "at": "q = (0, 1/13, 0)", "equivalent_wavevectors": 2, "frequency_cm-1": 23, "speed_km_per_s": 4.2, "lifetime_ps": 39, "percent_of_heat": 1.4}, {"branch": 3, "at": "q = (1/7, 2/13, 1/7)", "equivalent_wavevectors": 8, "frequency_cm-1": 56, "speed_km_per_s": 3.7, "lifetime_ps": 17, "percent_of_heat": 1.4}, {"branch": 3, "at": "q = (1/7, 0, 0)", "equivalent_wavevectors": 2, "frequency_cm-1": 24, "speed_km_per_s": 4.0, "lifetime_ps": 36, "percent_of_heat": 1.3}, {"branch": 1, "at": "q = (1/7, 1/13, 0)", "equivalent_wavevectors": 4, "frequency_cm-1": 20, "speed_km_per_s": 2.5, "lifetime_ps": 53, "percent_of_heat": 1.2}, {"branch": 3, "at": "q = (0, 2/13, 1/7)", "equivalent_wavevectors": 4, "frequency_cm-1": 52, "speed_km_per_s": 4.0, "lifetime_ps": 26, "percent_of_heat": 1.2}, {"branch": 3, "at": "q = (1/7, 0, 1/7)", "equivalent_wavevectors": 4, "frequency_cm-1": 32, "speed_km_per_s": 3.7, "lifetime_ps": 19, "percent_of_heat": 1.0}], "heat_capacity_weighted_anharmonic_linewidth_percent_of_frequency": 1.9, "cubic_forces_at_classical_thermal_displacements_percent_of_harmonic": 18, "four_phonon_percent_of_heat_carrying_phonons_scattering": 20, "tunnelling_percent_of_conductivity": 3}, "structure": {"cell": {"a": 8.026, "b": 4.814, "c": 8.43}, "sites": [["Li", "4c", 0.1588, 0.25, 0.0757], ["Sr", "4c", 0.0033, 0.25, 0.7079], ["Sb", "4c", 0.2767, 0.25, 0.4067]], "relaxed_in": "r²SCAN+rVV10", "starting_structure": "a measured one from the Crystallography Open Database"}, "ground_state": {"method": "r²SCAN+rVV10", "program": "dft", "energy_above_hull_meV_per_atom": 0, "magnetic_order": "none"}, "notes_on_the_results": {"notes": ["The conductivity would be 32% higher without four-phonon scattering, and unchanged in the relaxation-time approximation.", "Our own correction for the longest sound waves, which phono3py's mesh samples poorly, gives 7% of the conductivity.", "The grains' walls are taken to scatter every phonon. The conductivity in grains includes 0.11 W/(m K) of tunnelling, which was calculated again with the walls' scattering added to the modes' widths. The values by axis within one grain include tunnelling.", "Tunnelling isn't calculated again for the mean values without four-phonon scattering and with one isotope of each element, but is held at 0.11 W/(m K).", "By the fitted force constants, the lowest optical mode at Γ is 64 cm⁻¹, moving the atoms mostly along c, with 56% of its kinetic energy on Sb and 40% on Sr; and the lowest mode of the waves that double the cell, at q = (0, 0, 1/2), is 46 cm⁻¹, moving the atoms mostly along a, with 54% of its kinetic energy on Sb and 44% on Sr. A mode can be low because its atoms are heavy, so these shares needn't show which atom is held most loosely.", "A separate calculation of its harmonic spectrum, by frozen waves, found no imaginary mode at its own wavevectors."]}, "run_times": {"this_property": ["Drawing of randomly displaced supercells: 1 s on 4 vCPUs (Intel Xeon).", "r²SCAN+rVV10 single point, 84 runs: from 12 s (48 atoms, 4 k-points) to 3.1 min (48 atoms, 2×2×2 k-mesh) on 4 vCPUs, summing to 51 min.", "r²SCAN+rVV10 single point, 3 runs (60 atoms): from 3 s (2×2×2 k-mesh) to 3 s (9 k-points) on one H100 GPU, summing to 9 s.", "r²SCAN+rVV10 single point, 35 runs: from 8 s (36 atoms, 8 k-points) to 35 s (36 atoms, 2×2×2 k-mesh) on 16 vCPUs, summing to 8.3 min.", "r²SCAN DFPT permittivity and Born charges with their ground state (12 atoms, 72 k-points, further k-points of its own for the field's response): 43 s on 16 vCPUs (AMD EPYC).", "phono3py and FourPhonon, phonon Boltzmann transport with three-phonon scattering and randomly sampled four-phonon processes, after a fit of force constants to given forces (12 atoms, 637 three-phonon q-points): 2.2 min on 16 vCPUs (AMD EPYC).", "Together these used 6.4 vCPU-hours and 9 s of an H100."]}}